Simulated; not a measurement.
{"formula": "Ca2SiO4", "space_group": "P2_1/m", "property": "electronic permittivity and Born charges", "method": {"name": "HSE06 perturbation theory, with the ions held, on the structure from r²SCAN", "program": "dft", "known_error": "In our tests of HSE06 on 19 crystals without moments, the electronic permittivity was typically 2% from the measured one, and at worst 35% too low."}, "notes": ["The indices and the reflectance, at normal incidence, hold well below the gap and above the vibrations, and the polarisability is by Clausius and Mossotti's relation. A single permittivity is a mean over directions, and the single index and the reflectance follow from the mean electronic permittivity. The principal indices are listed lowest first, and the birefringence is their spread.", "Tensors have x along a and y in the plane of a and b, and a Born tensor is that of the atom at its site's listed position, with a row for each direction of the field. An element's sites are numbered in the structure's order.", "The remaining notes are on the crystal's structure and ground state.", "The gap in r²SCAN is typically 20 to 30% too narrow, by our tests."], "caution": "Some of these results are doubtful; see the notes after them.", "values": {"electronic_permittivity": 2.86, "refractive_index": 1.69, "principal_refractive_indices": [1.676, 1.693, 1.704], "birefringence": 0.028, "reflectance_below_the_gap": 0.066, "electronic_polarisability_Å3_per_formula_unit": 8.36, "electronic_permittivity_tensor": [[2.89, 0, -0.04], [0, 2.87, 0], [-0.04, 0, 2.82]], "born_charges_e": [{"site": "Ca1", "mean": 2.4, "tensor": [[2.4, 0.08, -0.11], [-0.07, 2.36, 0.1], [-0.1, -0.01, 2.43]]}, {"site": "Ca2", "mean": 2.42, "tensor": [[2.43, 0, -0.04], [0, 2.56, 0], [-0.03, 0, 2.28]]}, {"site": "Si", "mean": 2.91, "tensor": [[3.0, 0, -0.06], [0, 2.93, 0], [-0.06, 0, 2.79]]}, {"site": "O1", "mean": -1.95, "tensor": [[-2.35, 0, -0.27], [0, -1.6, 0], [-0.32, 0, -1.9]]}, {"site": "O2", "mean": -1.94, "tensor": [[-1.79, 0, -0.01], [0, -1.58, 0], [0.01, 0, -2.45]]}, {"site": "O3", "mean": -1.92, "tensor": [[-1.85, -0.32, 0.24], [-0.31, -2.34, 0.19], [0.25, 0.18, -1.58]]}]}, "measured": ["Measured on Ca2SiO4 (larnite): refractive index 1.715 (at 589 nm, single tabulated value).", "Measured on Ca2SiO4 (β, P21/c): size of the birefringence 0.016.", "Measured on Ca2SiO4 (larnite, P21/c): size of the birefringence 0.023 (at 589 nm)."], "structure": {"cell": {"a": 5.308, "b": 6.992, "c": 5.472, "beta": 115.65}, "sites": [["Ca", "2a", 0, 0, 0], ["Ca", "2e", 0.2895, 0.25, 0.649], ["Si", "2e", 0.6474, 0.25, 0.3479], ["O", "2e", 0.3046, 0.25, 0.226], ["O", "2e", 0.7629, 0.25, 0.6823], ["O", "4f", 0.2406, 0.5618, 0.7463]], "relaxed_in": "r²SCAN", "starting_structure": "a calculated one from the Alexandria database"}, "ground_state": {"method": "r²SCAN", "program": "dft", "energy_above_hull_meV_per_atom": 35, "magnetic_order": "none"}, "notes_on_the_results": {"notes": ["The structure's stability wasn't tested in HSE06. In r²SCAN a vibration at Γ is imaginary, at 74i cm⁻¹.", "The remaining notes are on the crystal's structure and ground state.", "The crystal lies 35 meV per atom above another structure of this formula, a measured one (COD 9014595) in space group Pnma."]}, "run_times": {"this_property": ["HSE06 single point (14 atoms, 16 k-points): 5 s on 16 vCPUs (AMD EPYC).", "HSE06 DFPT permittivity and Born charges with their ground state (14 atoms, 16 k-points, further k-points of its own for the field's response): 27 s on 16 vCPUs (AMD EPYC).", "Together these used 8.5 vCPU-minutes."]}}